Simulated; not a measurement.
{"formula": "Ni3Pt4", "space_group": "R3", "property": "surface energy and work function", "of": {"face": "(1 0 -1 1)", "terminations": ["Ni, with Pt at 0.60 Å, Pt at 1.29 Å, Pt at 1.97 Å, Ni at 2.58 Å and Pt at 3.24 Å beneath it as cut", "Ni, with Pt at 0.62 Å, Ni at 1.28 Å and Pt at 1.88 Å beneath it as cut"]}, "method": {"name": "r²SCAN on a slab", "program": "dft", "known_error": "In our r²SCAN tests on four faces of Fe and Ni, work functions were 0.25 to 1.0 eV too low, and Fe's mean surface energy matched measurement; other magnets' are untested."}, "notes": ["The slab was started in the crystal's magnetic order, and no other was tried at the face.", "The surface stress is rough: in our test on one face of a metal, it went from 0.8 to 1.9 N/m with the mesh and the thickness.", "The moments are sizes, for each element's outermost atoms, however deep those lie. Each is within a sphere whose radius is about 0.4 of its atom's shortest bond, so a change in that bond at the face changes the value by that alone.", "The slab's two sides differ, so its energy and stress are their means, and any pair of numbers is in the order of the terminations.", "The slab is bare and stoichiometric. A learned potential (PET-OMat) chose its cut and starting positions, from which r²SCAN relaxed it, with its middle held. A reconstruction may have been missed, and no other thickness was tried.", "The values leave out spin–orbit coupling.", "The remaining notes are on the crystal's structure and ground state.", "r²SCAN can give a metal moments that are too large, or that the real one lacks, and can choose the wrong order."], "values": {"mean_surface_energy_J_per_m2": 2.11, "work_function_eV": [4.87, 4.8], "mean_tensile_surface_stress_averaged_over_directions_N_per_m": 1.4, "outer_atoms_move_out_from_slab_middle_A": [{"Ni": -0.29}, {"Ni": -0.25}], "moment_within_spheres_of_topmost_atoms_μB": [{"Ni": 1.15, "Pt": 0.32}, {"Ni": 1.1, "Pt": 0.37}], "their_moment_within_spheres_in_the_crystal_μB": [{"Ni": 1.01, "Pt": 0.35}, {"Ni": 1.01, "Pt": 0.35}]}, "structure": {"cell": {"a": 7.074, "c": 6.581}, "sites": [["Ni", "9b", 0.0479, 0.2365, 0], ["Pt", "3a", 0, 0, 0.3213], ["Pt", "9b", 0.138, 0.7096, 0.3382]], "relaxed_in": "r²SCAN", "starting_structure": "a calculated one from the Alexandria database", "slab": {"atoms": 21, "thickness_A": 13.5, "surface_cell": {"a": 4.64, "b": 4.64, "gamma": 99.5}}}, "ground_state": {"method": "r²SCAN", "program": "dft", "energy_above_hull_meV_per_atom": 47, "magnetic_order": "ferromagnetic"}, "notes_on_the_results": {"notes": ["The cut breaks 37.7 Ni–Pt (2.61 to 2.72 Å), 14.1 Ni–Ni (2.65 to 2.69 Å) and 9.4 Pt–Pt (2.66 to 2.68 Å) bonds per nm², for the two new faces together."]}, "run_times": {"this_property": ["The learned potential PET-OMat, first guess at the structure, which DFT may not use (7 atoms): 7 s on 4 vCPUs (AMD EPYC).", "The learned potential PET-OMat, screening and relaxations of candidate slabs, 3 runs (at most 96 atoms): from 43 s (1 face) to 2.9 min (15 faces) on 16 vCPUs (AMD EPYC), summing to 4.5 min.", "r²SCAN relaxation in a fixed cell, 3 runs (spin-polarised, cell with vacuum, 5 steps): from 2.6 min (21 atoms, 56 k-points) to 5.0 min (35 atoms, 36 k-points) on 16 vCPUs (AMD EPYC), summing to 12 min.", "r²SCAN single point, 6 runs (spin-polarised): from 2.0 min (7 atoms, 1,920 k-points) to 4.7 min (35 atoms, 64 k-points, cell with vacuum) on 16 vCPUs (AMD EPYC), summing to 18 min.", "Together these used 9.2 vCPU-hours.", "These runs were for 3 cuts of its faces together."]}}